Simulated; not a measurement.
{"formula": "C5H10ErNO8", "space_group": "P2_1", "property": "effective masses", "method": {"name": "r²SCAN+rVV10 without spin–orbit coupling or phonons, as the bare bands' conductivity masses, averaged over each edge's carriers at 300 K", "program": "Our DFT code and BoltzTraP2 26.3.1"}, "notes": ["A carrier's mass is the harmonic mean over directions.", "The distance to the next band is the least at one k-point, among the states within 0.1 eV of the edge.", "A density-of-states mass gives the effective density of states at 300 K, and can lie under the conductivity mass where a band isn't parabolic.", "Real 4f levels, which are left out, can lie within the gap, and then take the place of a band edge.", "Coordinates of k are in the reciprocal axes of the conventional cell.", "The remaining notes are on the crystal's structure and ground state.", "Er is calculated as trivalent, with its 4f electrons held in the core, so their moment and levels are left out. Its PAW file is pslibrary's, regenerated with an added f projector that was set by agreement with VASP.", "The gap in r²SCAN+rVV10 is usually too narrow, but the 4f levels that are left out, above all Pr's and Tb's, can really lie inside a wide gap, and make the real one narrower still."], "caution": "Some of these results are doubtful; see the notes after them.", "values": {"electron_mass_mₑ": 7.8, "electron_masses_by_direction_mₑ": {"at 2° from a": 4.5, "along b": 8.5, "at 2° from the normal to the ab plane": 22}, "electron_density_of_states_mass_mₑ": 6.1, "effective_density_of_conduction_states_at_300_K_per_cm3": 3.8e+20, "conduction_bottom_at": "zone-boundary point k = (0.5, 0, 0)", "distance_to_the_next_conduction_band_eV": 0.0, "hole_mass_mₑ": 13, "hole_masses_by_direction_mₑ": {"along b": 5.8, "at 19° from [10−1]": 28, "along [101]": 35}, "hole_density_of_states_mass_mₑ": 12, "effective_density_of_valence_states_at_300_K_per_cm3": 1.1e+21, "valence_top_at": "near k = (0.5, 0.13, −0.5)", "distance_to_the_next_valence_band_eV": 0.0}, "structure": {"cell": {"a": 6.555, "b": 7.526, "c": 9.041, "beta": 100.54}, "sites": [["N", "2a", 0.158, -0.0062, 0.1934], ["H", "2a", 0.0654, 0.3958, 0.9852], ["H", "2a", 0.0907, 0.625, 0.9425], ["H", "2a", 0.0625, 0.7916, 0.433], ["H", "2a", 0.1638, 0.4581, 0.8221], ["H", "2a", 0.1582, 0.0558, 0.2967], ["H", "2a", 0.1718, 0.4011, 0.2697], ["H", "2a", 0.2112, 0.8646, 0.2153], ["H", "2a", 0.2574, 0.0578, 0.1348], ["H", "2a", 0.4186, 0.5914, 0.6051], ["H", "2a", 0.3963, 0.8201, 0.0324], ["Er", "2a", 0.3392, 0.0402, 0.7062], ["C", "2a", 0.0279, 0.7343, 0.5371], ["C", "2a", 0.056, 0.4932, 0.8955], ["C", "2a", 0.1511, 0.5437, 0.2457], ["C", "2a", 0.433, 0.4478, 0.5848], ["C", "2a", 0.4957, 0.2526, 0.0285], ["O", "2a", 0.0282, 0.1079, 0.7759], ["O", "2a", 0.112, 0.1164, 0.4756], ["O", "2a", 0.1279, 0.7892, 0.6597], ["O", "2a", 0.311, 0.6347, 0.2407], ["O", "2a", 0.3609, 0.3438, 0.6711], ["O", "2a", 0.3887, 0.1279, 0.9618], ["O", "2a", 0.4777, 0.9006, 0.5209], ["O", "2a", 0.4854, 0.3047, 0.1587]], "relaxed_in": "r²SCAN+rVV10", "starting_structure": "a measured one from the Crystallography Open Database"}, "ground_state": {"method": "r²SCAN+rVV10", "program": "our DFT code", "energy_above_hull_meV_per_atom": 120, "magnetic_order_without_4f_moments": "none"}, "notes_on_the_results": {"notes": ["The valence band comes within 0.02 eV of its top at the zone-boundary point k = (0.5, 0, 0) too."], "on_the_method": {"known_error": "We have no test on bands as narrow as its electrons' and holes', whose masses depend strongly on the functional, and whose real carriers often hop as small polarons."}}, "run_times": {"this_property": ["Our DFT code, r²SCAN+rVV10 single point with band energies, 6 runs (50 atoms, 24 k-points): from 9 s (bands at 1 k-point) to 78 s (bands at 320 k-points) on 16 vCPUs (AMD EPYC), summing to 4.5 min.", "BoltzTraP2, band interpolation and Boltzmann transport (50 atoms, 11 bands, 433 irreducible k-points): 6 s on 4 vCPUs (AMD EPYC).", "Together these used 72 vCPU-minutes."]}}